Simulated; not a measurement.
{"formula": "SrSnO3", "space_group": "C2/c", "property": "Bader charges", "method": {"name": "r²SCAN, with Bader's analysis of the density", "program": "our DFT code", "known_error": "In our tests on over 100 crystals, our DFT code's and VASP's mean charges of an element differed by 0.01 e in the median, and by about 0.3 e at most, in perchlorates, where our DFT code's match a calculation with all the electrons."}, "notes": ["Sites are numbered by element in the order of the structure's list, and are given only where an element's atoms differ by 0.05 e or more.", "A Bader charge is not an oxidation state: in a salt it's usually smaller, and in an alloy it also counts how the atoms share the space.", "Our own script averages the atoms' charges, and gives any maximum of the density on a bond between two like atoms of a non-metal or metalloid to those atoms.", "The values leave out spin–orbit coupling.", "The remaining notes are on the crystal's structure and ground state.", "The gap in r²SCAN is typically 20 to 30% too narrow, by our tests."], "values": {"mean_charges_e": {"Sr": 1.63, "Sn": 2.49, "O": -1.37}, "charges_of_unlike_sites_e": {"Sn1": 2.52, "Sn2": 2.46}, "mean_basin_volumes_Å3": {"Sr": 17.7, "Sn": 10.7, "O": 15.9}}, "structure": {"cell": {"a": 11.175, "b": 9.969, "c": 5.471, "beta": 93.51}, "sites": [["Sr", "8f", 0.2138, 0.1091, 0.2851], ["Sn", "4e", 0, 0.42, 0.25], ["Sn", "4e", 0, 0.7651, 0.25], ["O", "8f", 0.0964, 0.4242, 0.9306], ["O", "8f", 0.0985, 0.2858, 0.4524], ["O", "8f", 0.1347, 0.1179, 0.8647]], "relaxed_in": "r²SCAN", "starting_structure": "a calculated one from the Alexandria database"}, "ground_state": {"method": "r²SCAN", "program": "our DFT code", "energy_above_hull_meV_per_atom": 116, "magnetic_order": "none"}, "notes_on_the_results": {"notes": ["The remaining notes are on the crystal's structure and ground state.", "The crystal lies 116 meV per atom above another structure of this formula, a measured one (COD 9014162) in space group Pnma."]}, "run_times": {"this_property": ["Our DFT code, r²SCAN single point with Bader charges (20 atoms, 128 k-points): 11 s on 16 vCPUs (AMD EPYC)."]}}